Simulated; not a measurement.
{"formula": "IrNb3(PO4)6", "space_group": "R3", "property": "spin–orbit splittings at the band edges", "method": {"name": "r²SCAN with spin–orbit coupling", "program": "dft", "known_error": "In our tests on 11 semiconductors with no atom heavier than tellurium, r²SCAN's split-off energies were typically 5% under the measured ones (in Carrier and Wei, arXiv:cond-mat/0403409), while its gaps are usually too narrow, and its spin splittings have had only one test against measurement (Sakano et al., arXiv:1205.3005)."}, "notes": ["The bands, and so the gap, were made self-consistent with spin–orbit coupling, with no atom moved.", "Coordinates of k are in the reciprocal axes of the conventional cell.", "The remaining notes are on the crystal's structure and ground state.", "In our tests on compounds of Rh, Ir, Pd, Pt or Au with oxygen or a halogen, the gap in r²SCAN was typically 30 to 50% narrower than HSE06's, which may itself be too wide.", "With spin–orbit coupling a gap in r²SCAN is usually too narrow, so it needn't be nearer the real one than the gap without."], "caution": "Some of these results are doubtful; see the notes after them.", "values": {"r²SCAN_gap_without_the_coupling_eV": 1.31, "r²SCAN_gap_with_the_coupling_eV": 0.91, "valence_top_at": "near k = (0, 0, 1)", "conduction_bottom_at": "near k = (0, 0.04, 1.46)", "valence_spin_splitting_meV": 22, "valence_spin_splitting_coefficient_α_eV_Å": 0.09, "conduction_spin_splitting_meV": 4, "conduction_spin_splitting_coefficient_α_eV_Å": 0.06}, "structure": {"cell": {"a": 8.592, "c": 22.291}, "sites": [["Ir", "3a", 0, 0, 0.002], ["Nb", "3a", 0, 0, 0.2171], ["Nb", "3a", 0, 0, 0.4991], ["Nb", "3a", 0, 0, 0.7138], ["P", "9b", 0.0053, 0.2808, 0.105], ["P", "9b", 0.0067, 0.7179, 0.6079], ["O", "9b", 0.0067, 0.8188, 0.5508], ["O", "9b", 0.0041, 0.8153, 0.2664], ["O", "9b", 0.0565, 0.2152, 0.7605], ["O", "9b", 0.0719, 0.2209, 0.0525], ["O", "9b", 0.1471, 0.4786, 0.1167], ["O", "9b", 0.1587, 0.4743, 0.8297], ["O", "9b", 0.1764, 0.7146, 0.3278], ["O", "9b", 0.188, 0.7354, 0.614]], "relaxed_in": "r²SCAN", "starting_structure": "a guess, made by putting other elements into another crystal's structure, and relaxing or resizing it with learned potentials"}, "ground_state": {"method": "r²SCAN", "program": "dft", "energy_above_hull_meV_per_atom": 0, "magnetic_order": "none"}, "notes_on_the_results": {"notes": ["r²SCAN's gap with the coupling, 0.91 eV, is well under HSE06's with spin–orbit coupling, 1.91, which can make the spin splittings many times too large.", "Without the coupling, neither edge is a threefold level that lies clear of the other bands, so no split-off energy is given.", "Spins at the valence edge: the band's two branches lie 22 meV apart. The edge lies 0.141 Å⁻¹ from the zone-boundary point k = (0, 0, 1.5), where time reversal makes them meet, and 6.6 meV higher than the band there. Near that point they part by 2αk, with a linear coefficient α of 0.09 eV Å along [0 0 1] and 0.05 across it. The spins point towards the point or away from it, in a radial pattern. Their component along any one axis makes up at most 67% of their squared length, with each direction of k weighted by its splitting squared. But the spin–orbit field that splits the branches keeps less to one axis than the spins do, since they follow it more fully along some axes than along others. The field's share, which is the largest α² over the sum of α² along α's three principal axes, is 60%, and counts as the overall share. Rashba's pattern makes up 12% of the spins' squared length, with the same weights.", "Spins at the conduction edge: the band's two branches lie 4.2 meV apart. The edge lies 0.037 Å⁻¹ from the zone-boundary point k = (0, 0, 1.5), where time reversal makes them meet, and under 1 meV lower than the band there. Near that point they part by 2αk, with a linear coefficient α of 0.06 eV Å across [0 0 1] and next to nothing along it. The spins point towards the point or away from it, in a radial pattern. Their component along any one axis makes up at most 50% of their squared length, with each direction of k weighted by its splitting squared. Rashba's pattern makes up 13% of the spins' squared length, with the same weights."]}, "run_times": {"this_property": ["r²SCAN+SOC single point with band energies (34 atoms, 25 k-points, with a search for the band edges over many further k-points): 2.0 min on 16 vCPUs (AMD EPYC)."]}}